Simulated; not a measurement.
{"formula": "V6NiIr5", "space_group": "P2/m", "property": "relaxed structure and formation energy", "method": {"name": "r²SCAN", "program": "dft", "known_error": "On magnetic metals in our tests, it missed measured formation enthalpies by 0.08 eV per atom and volumes by 2% on average. Its competing phases and elements may have used any of our builds. Put on one zero, their energies agreed within 0.13 meV per atom in nine of ten, but about one magnetic run in fifty ended in another state."}, "notes": ["A learned potential took the relaxation's first steps, and DFT finished it. No distortion of lower symmetry was looked for, except any that an order of spins or orbitals brings, so the crystal may be unstable against one.", "The values with spin–orbit coupling rest on a further run, with no atom moved and the spins started along c. All the others leave it out.", "The hull is built from a list of measured and predicted phases of these elements, in the same method. Most of those were relaxed by a learned potential and then loosely by DFT, which in a few left the potential's cell as it was.", "In our tests the cohesive energies of 22 transition metals missed by 0.4 eV per atom on average, and a compound carries its elements' errors in proportion.", "The states at the Fermi level are averaged over about 0.1 eV.", "A label such as V1 counts that element's sites, in the structure's order.", "The formation energy is relative to bcc V, ferromagnetic fcc Ni and fcc Ir.", "Our list of phases has no other structure of this formula, so none was compared.", "r²SCAN can give a metal moments that are too large, or that the real one lacks, and can choose the wrong order."], "structure": {"cell": {"a": 4.534, "b": 5.456, "c": 6.523, "beta": 92.81}, "sites": [["V", "2i", 0, 0.2473, 0], ["V", "4o", 0.3393, 0.2474, 0.6658], ["Ni", "1d", 0.5, 0, 0], ["Ir", "1e", 0.5, 0.5, 0], ["Ir", "2m", 0.1645, 0, 0.3252], ["Ir", "2n", 0.1674, 0.5, 0.3339]], "relaxed_in": "r²SCAN", "before_relaxation": {"source": "a calculated one from the Alexandria database", "space_group": "P2/m", "cell": {"a": 4.583, "b": 5.447, "c": 6.575, "beta": 92.48}, "sites": [["V", "2i", 0, 0.249, 0], ["V", "4o", 0.3373, 0.2488, 0.6679], ["Ni", "1d", 0.5, 0, 0], ["Ir", "1e", 0.5, 0.5, 0], ["Ir", "2m", 0.1653, 0, 0.3258], ["Ir", "2n", 0.1681, 0.5, 0.3342]]}}, "values": {"formation_energy_eV_per_atom": -0.504, "energy_above_hull_meV_per_atom": 54, "cohesive_energy_eV_per_atom": 6.2, "band_gap_eV": 0.0, "states_at_fermi_level_per_eV_per_atom": 0.78, "unenhanced_sommerfeld_coefficient_mJ_per_K2_per_mol_of_atoms": 1.84, "density_g_per_cm3": 13.66, "volume_Å3_per_atom": 13.43, "magnetic_order": "antiferromagnetic", "kind_of_order_is_decided_in_this_method": true, "net_moment_μB_per_formula_unit": 0.0, "formation_energy_with_spin_orbit_eV_per_atom": -0.505, "band_gap_with_spin_orbit_eV": 0.0, "states_at_fermi_level_with_spin_orbit_per_eV_per_atom": 0.8, "dimensions_of_bonding": 3, "is_polar": false, "nearest_neighbours_Å": {"V–Ir": 2.59, "V–Ni": 2.64}, "neighbours": {"V1": "6 Ir (2 at 2.59, 2 at 2.65 and 2 at 2.66 Å), 2 Ni at 2.64 Å and 4 V (1 at 2.70, 2 at 2.73 and 1 at 2.76 Å) [cuboctahedron]", "V2": "7 Ir at 2.62 to 2.69 Å, 1 Ni at 2.64 Å and 4 V at 2.67 to 2.76 Å [cuboctahedron]", "Ni": "8 V at 2.64 Å and 4 Ir (2 at 2.67 and 2 at 2.73 Å) [cuboctahedron]", "Ir1": "8 V at 2.65 Å, 2 Ir at 2.71 Å and 2 Ni at 2.73 Å [cuboctahedron]", "Ir2": "8 V at 2.59 to 2.69 Å, 1 Ni at 2.67 Å and 3 Ir (2 at 2.73 and 1 at 2.78 Å) [cuboctahedron]", "Ir3": "8 V at 2.63 to 2.68 Å and 4 Ir (2 at 2.71 and 2 at 2.73 Å) [cuboctahedron]"}, "lowest_mixture_of_other_formulas": [{"formula": "VIr", "space_group": "Cmmm", "share_of_atoms": 0.778, "formation_energy_eV_per_atom": -0.605, "structure_is_from": "the Materials Project"}, {"formula": "V3Ir", "space_group": "Pm-3n", "share_of_atoms": 0.111, "formation_energy_eV_per_atom": -0.563, "structure_is_from": "the Materials Project"}, {"formula": "VNi3", "space_group": "I4/mmm", "share_of_atoms": 0.111, "formation_energy_eV_per_atom": -0.223, "structure_is_from": "the Materials Project"}], "energy_above_that_mixture_meV_per_atom": 54}, "run_times": {"relaxation_and_ground_state": ["The learned potential PET-OMat, first guess at the structure, which DFT may not use (12 atoms): 6 s on 4 vCPUs (Intel Xeon).", "r²SCAN single point (12 atoms, 60 k-points, spin-polarised): 7.7 min on 4 vCPUs (Intel Xeon).", "r²SCAN single point, 10 runs (spin-polarised, light settings): from 56 s to 6.7 min (both of those: 24 atoms, 96 k-points) on 16 vCPUs, summing to 23 min.", "r²SCAN relaxation, 12 runs: from 19 s (12 atoms, 240 k-points, 5 steps) to 3.0 min (24 atoms, 120 k-points, spin-polarised, 6 steps) on 16 vCPUs, summing to 14 min.", "r²SCAN single point (12 atoms, 192 k-points, light settings): 20 s on 4 vCPUs (Intel Xeon).", "r²SCAN single point, 37 runs: from 9 s (12 atoms, 192 k-points, spin-polarised, light settings) to 5.4 min (12 atoms, 576 k-points, spin-polarised) on 16 vCPUs, summing to 27 min.", "r²SCAN single point with band energies (24 atoms, 288 k-points, bands at 227 k-points, spin-polarised): 2.5 min on 16 vCPUs (AMD EPYC).", "r²SCAN single point with density of states (24 atoms, 64 k-points, 512-point k-mesh for the density of states, spin-polarised): 42 s on 16 vCPUs (AMD EPYC).", "r²SCAN+SOC single point with density of states (24 atoms, 64 k-points, 512-point k-mesh for the density of states): 2.8 min on 16 vCPUs (AMD EPYC).", "Together these used 19 vCPU-hours."]}}